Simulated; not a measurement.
{"material": "amorphous Si₆₀H₂₇N₁₃ at 1.966 g/cm³", "nominal_atomic_percent": {"H": 27.0, "N": 13.0, "Si": 60.0}, "how_its_cells_were_made": "Learned potentials (NEPs) cooled 6 melts of about 123 atoms (starting temperature 2700 to 3300 K) at 6 to 29 K/ps, at the stated density. Of several coolings of each, the amorphous one of lowest energy was annealed by the learned potential PET-MAD. The amorphous ones were 6 from NEP89. VASP, in r²SCAN+rVV10 without spin, then relaxed each glass's atoms at 0 K. Springs hindered gas molecules from forming while it was hot. The density is an input. So fast a quench leaves far more dangling bonds than a real film has, and the composition may really crystallise or unmix.", "cell": "Number 4 of 6. One cell's values scatter about the glass's.", "atoms_in_the_cell": {"H": 34, "N": 16, "Si": 75}, "structure": {"method": "A learned potential's quench, last relaxed in r²SCAN+rVV10 by our DFT code.", "cubic_cell_side_angstrom": 12.594, "positions_angstrom": {"H": [[5.24, 6.92, 3.48], [5.48, 7.28, 12.01], [3.9, 7.16, 5.8], [10.24, 8.85, 5.03], [5.29, 5.49, 7.18], [5.36, 8.58, 7.01], [2.81, 4.91, 5.36], [3.46, 11.29, 3.73], [4.41, 9.15, 3.2], [3.86, 0.16, 9.82], [6.77, 7.06, 6.38], [8.08, 6.82, 4.34], [4.89, 4.63, 4.28], [6.55, 4.33, 10.77], [3.42, 10.01, 1.26], [1.53, 1.79, 3.71], [5.65, 11.98, 10.46], [8.74, 8.32, 7.46], [7.94, 2.91, 7.16], [5.98, 2.67, 3.07], [7.78, 1.51, 11.11], [5.5, 10.4, 4.36], [5.24, 11.19, 0.72], [4.53, 6.94, 10.03], [3.43, 11.74, 12.14], [6.76, 5.0, 5.18], [10.18, 7.53, 3.32], [5.29, 4.61, 0.25], [7.2, 2.92, 4.84], [4.63, 1.0, 12.08], [6.88, 7.7, 8.97], [7.54, 8.73, 5.33], [5.19, 10.23, 8.74], [8.05, 7.79, 2.31]], "N": [[6.45, 11.61, 10.96], [6.82, 0.2, 3.27], [8.7, 10.7, 4.06], [0.04, 12.2, 7.45], [8.22, 9.96, 9.41], [7.83, 0.22, 8.87], [5.38, 2.84, 6.74], [3.3, 7.6, 5.11], [8.16, 10.79, 6.81], [7.18, 0.66, 6.09], [11.55, 5.52, 2.56], [9.96, 0.18, 7.13], [10.68, 10.02, 7.78], [11.29, 11.22, 5.19], [4.52, 0.64, 5.14], [6.05, 10.87, 5.07]], "Si": [[11.61, 2.26, 11.26], [2.59, 3.85, 11.1], [11.93, 3.91, 3.17], [9.78, 2.91, 3.34], [6.3, 1.5, 2.2], [6.12, 12.58, 4.88], [10.15, 1.12, 0.23], [6.51, 8.36, 12.03], [10.67, 1.78, 7.25], [4.27, 1.55, 0.82], [2.72, 10.41, 6.69], [2.98, 4.13, 8.76], [4.0, 7.74, 3.51], [1.79, 1.18, 0.85], [1.71, 6.19, 8.88], [10.15, 3.35, 5.64], [7.75, 8.36, 10.0], [3.43, 7.76, 9.44], [3.52, 4.03, 4.38], [4.02, 2.18, 5.86], [1.31, 7.49, 12.59], [10.14, 7.32, 12.48], [9.85, 7.19, 10.05], [9.62, 11.69, 11.78], [4.0, 3.88, 0.43], [8.32, 11.91, 2.85], [3.2, 12.04, 5.0], [7.61, 6.15, 5.58], [2.28, 8.96, 11.08], [0.47, 9.95, 9.95], [8.29, 8.31, 0.93], [8.97, 9.72, 7.87], [12.51, 3.84, 5.44], [2.21, 6.99, 2.16], [0.68, 11.61, 0.86], [9.26, 4.98, 9.07], [7.93, 11.54, 10.08], [0.38, 7.32, 7.24], [0.8, 3.26, 1.49], [10.25, 0.71, 2.59], [1.01, 5.62, 11.15], [10.56, 5.34, 1.09], [6.27, 10.67, 12.39], [0.31, 1.31, 6.79], [2.48, 0.55, 9.38], [1.32, 11.4, 8.31], [11.58, 5.98, 5.93], [11.15, 11.5, 6.93], [11.56, 8.71, 8.64], [8.53, 4.49, 1.98], [1.22, 0.7, 4.68], [8.07, 1.8, 9.67], [10.33, 10.12, 4.25], [1.85, 8.44, 5.64], [4.4, 9.29, 7.89], [11.97, 12.16, 3.88], [11.82, 10.8, 11.73], [2.35, 2.13, 7.63], [12.09, 9.9, 2.47], [7.05, 3.97, 9.4], [2.69, 10.58, 0.1], [7.6, 10.18, 5.31], [11.42, 6.8, 3.73], [8.25, 12.46, 7.2], [12.1, 4.25, 12.32], [5.21, 4.18, 7.89], [9.47, 5.33, 6.72], [8.32, 2.37, 1.15], [2.59, 4.59, 2.22], [10.23, 2.77, 9.39], [8.34, 10.66, 0.85], [11.9, 8.77, 0.36], [1.39, 1.73, 11.16], [0.7, 8.23, 3.58], [6.96, 2.38, 6.19]]}}, "density": {"method": "It's an input.", "g_per_cm3": 1.97}, "pressure": {"method": "The static pressure at that density, in r²SCAN+rVV10 by our DFT code.", "known_error": "It was within 1.5 GPa of VASP's in 19 films. It depends on the quench, and isn't a prediction of a deposited film's stress.", "gpa": -1.5}, "thermal_conductivity": {"method": "Calculated by the harmonic theory of Allen and Feldman, in r²SCAN+rVV10 without spin, by our plane-wave PAW DFT code. That relaxed the cell's atoms again at its volume, to 0.003 eV/Å, and found its force constants by perturbation theory, at 500 eV and the k-point (¼, ¼, ¼). They were interpolated to 4×4×4 wavevectors, with the long-ranged forces of the Born charges. A mode's diffusivity sums its couplings to the others by the heat flux, and we gave that sum's delta function a Gaussian's standard deviation of 1.1 meV, which is four spacings of the lower half of the modes. The modes have Bose–Einstein statistics, and the structure is frozen at every temperature. Anharmonicity, the long free paths of sound waves, any electrons' heat and a film's interfaces are left out.", "known_error": "It failed its check, and can read far too low. For 17 films of silicon nitride, silicon and carbon at room temperature, it gave a median 0.7 of the measured value, and 0.4 to 1.0 for eight in ten. It told them apart no better than one constant does. Hydrogenated silicon came out at a third of the measured value, and a bulk diamond-like carbon at under a tenth. Three carbon films read 0.8 to 1.5 at room temperature, and 0.4 to 0.9 at 100 K.", "cautions": ["Some of these results are doubtful; see the notes after them."], "at_300_k_w_per_m_k": 0.511, "along_x_y_and_z_at_300_k_w_per_m_k": [0.441, 0.505, 0.587], "by_temperature_w_per_m_k": {"100 K": 0.302, "150 K": 0.396, "200 K": 0.452, "250 K": 0.488, "300 K": 0.511, "400 K": 0.538, "500 K": 0.553, "600 K": 0.562}, "notes_on_the_results": {"cautions": ["In this cell, halving or doubling the Gaussian changes the value at 100 K by 13%."]}}, "dielectric_response": {"method": "Perturbation theory in r²SCAN+rVV10 by our DFT code, on a shifted 2×2×2 mesh, with the ions' part from the harmonic modes at Γ. One soft mode can dominate that part in a cell.", "known_error": "These weren't checked against measurements, and defect levels in a quenched cell's gap can inflate them. In 16 cells the electronic constant was a median 7% above that of a method in VASP, and the static one 11%.", "electronic_dielectric_constant": 8.97, "static_dielectric_constant": 11.0, "mean_born_charges_e": {"H": -0.45, "N": -2.81, "Si": 0.81}}, "run_times": ["r²SCAN+rVV10 relaxation, perturbation theory with a field and Allen–Feldman sums in our DFT code (125 atoms): 2,021 s on 16 vCPUs (AMD EPYC)."]}